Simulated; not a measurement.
{"formula": "Ba2PtZrO6", "space_group": "Fm-3m", "property": "point defect", "of": {"defect": "K on Ba's site"}, "method": {"name": "HSE06 supercell at one k-point, with the atoms held where r²SCAN left them after a search in PBEsol, and corrected for its size", "program": "VASP 6.6.1, with our DFT code for the band gap and the permittivities, and pydefect 0.10.1 for the correction"}, "notes": ["Charges from +1 to −1 were calculated, in a supercell of 60 atoms whose images lie 10.1 Å apart. There, at one mean-value k-point, away from Γ, VASP relaxed nine defect structures with PBEsol, and then, with r²SCAN, the best at each charge that the defect held. A relaxation stops, often at its first step in the second functional, once it is predicted to gain under 4 meV more in the first or 8 meV in the second, and that gain is counted. One that runs out of steps may have up to 50 meV left. The size correction (after Kumagai and Oba) uses a static permittivity of 19.7.", "Only the nearest neighbours are listed, so longer bonds may be left out.", "In such a compound of Pt, HSE06's gap may be too wide as well as too narrow, and the levels' depths err with it.", "The remaining notes are on the crystal's structure and ground state.", "In our tests on compounds of Rh, Ir, Pd, Pt or Au with oxygen or a halogen, the gap in r²SCAN was typically 30 to 50% narrower than HSE06's, which may itself be too wide.", "With spin–orbit coupling a gap in r²SCAN is usually too narrow, so it needn't be nearer the real one than the gap without."], "caution": "Some of these results are doubtful; see the notes after them.", "structure": {"cell": {"a": 8.211}, "sites": [["Ba", "8c", 0.25, 0.25, 0.25], ["Pt", "4a", 0, 0, 0], ["Zr", "4b", 0.5, 0.5, 0.5], ["O", "24e", 0.2464, 0, 0]], "relaxed_in": "r²SCAN", "starting_structure": "a calculated one from the Alexandria database"}, "values": {"host_band_gap_eV": 3.31, "stable_charges": null, "transition_levels": [{"charges": "0/-1", "above_valence_band_eV": null, "below_conduction_band_eV": null}]}, "ground_state": {"method": "r²SCAN", "program": "our DFT code", "energy_above_hull_meV_per_atom": 0, "magnetic_order": "none"}, "notes_on_the_results": {"notes": ["VASP then ran HSE06 on two of the defect's structures and on the perfect cell, with the atoms held. Those are the states that were stable in r²SCAN or might become so, and the hybrid hasn't tested any other charge. The valence-band top is the perfect cell's highest level, moved by r²SCAN's step from its k-point to the true top, and the gap of 3.3 eV is HSE06's by our DFT code. These values leave out spin–orbit coupling, which narrows the ground state's gap by 0.12 eV.", "The study in r²SCAN has these doubts. A hole traps itself beside it by 0.38 eV, and in the perfect crystal by perhaps 0.27 eV, so the defect hardly binds it, and the energy and levels at a charge of 0 aren't counted. The hybrid ran only on its structures, so a level beside a charge of 0 isn't settled here either.", "As the Fermi level rises through the gap, the defect's charge seems to go from 0 to −1. (0/−1) isn't settled: at a charge of 0, the study in r²SCAN, with self-interaction taken out, traps its hole, and the hybrid binds it less than that study does, and by under 0.6 eV if at all, on a structure from that study. It isn't known whether the defect can turn positive.", "Counting from the valence-band top, the study from r²SCAN's energies, in the same gap, has (0/−1) at 0.38 eV. That study's energy at a charge of 0 isn't plain r²SCAN's, whose self-interaction tends to spread a carrier. The trapped hole's energy is taken from its orbital, as calculated in the same structure without that carrier. Not all of that study's levels are settled.", "At a charge of −1, it has 12 O at 2.94 Å, 4 Zr at 3.51 Å and 4 Pt at 3.56 Å, where Ba had 12 O at 2.90 Å, 4 Pt at 3.56 Å and 4 Zr at 3.56 Å.", "With self-interaction taken out, the study in r²SCAN traps a hole 0.38 eV from the valence-band top, at a charge of 0. Methods can differ by half an eV or more on such a carrier, even on one structure.", "These further numbers aren't settled. A state at a charge of 0 isn't counted, since a carrier is bound less than in r²SCAN with its self-interaction taken out. If it is counted, then by HSE06's own states, at 0 and −1, (0/−1) lies 0.23 eV above the valence-band top. The energy of so spread a hole depends on the cell. At its one k-point, the perfect crystal's highest filled level lies 0.04 eV below the valence-band top, and the hole gains up to 0.16 eV by exchange with itself.", "No starting structure put a second hole into the first one's distortion, so a state with two may lie lower than any here, which would deepen its level or add one."], "on_the_method": {"known_error": "Only two deep acceptors' levels were checked, which were 0.06 and 0.13 eV deeper than measured."}}, "run_times": {"this_property": ["Our DFT code, HSE06 single point (10 atoms, 4×4×4 k-mesh): 10 s on 16 vCPUs (AMD EPYC).", "Our DFT code, r²SCAN single point with band energies (10 atoms, 5×5×5 k-mesh, bands at 4 k-points): 10 s on 4 vCPUs (Intel Xeon).", "Our DFT code, r²SCAN DFPT Γ-point phonons, permittivity and Born charges with their ground state (10 atoms, 5×5×5 k-mesh, further k-points of its own for the field's response): 25 s on 16 vCPUs (AMD EPYC).", "pydefect, finite-size charge corrections, 14 runs: 2 to 3 s each on 4 vCPUs (AMD EPYC), summing to 35 s.", "Its runs, timed or not, include those on the perfect crystal, and the semilocal search for the defect's structures."]}}